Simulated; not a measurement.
{"material": "amorphous Ta₉₀Sc₁₀ oxide", "family": "amorphous high-κ oxides", "design": {"base": "Ta", "second": "Sc", "second_percent": 10, "third": null, "third_percent": 0, "fourth": null, "fourth_percent": 0, "nitrogen": 0}, "nominal_atomic_percent": {"O": 70.59, "Sc": 2.94, "Ta": 26.47}, "method": "One cell of this glass, which learned potentials quenched from the melt and DFT then relaxed. One cell's values scatter about the glass's. Springs kept the hot anions from pairing. So fast a quench leaves more disorder than a real glass has, and the composition may really crystallise or unmix. VASP then calculated the cells in r²SCAN+rVV10 at one k-point, without spin. A cell counts as relaxed if no force is over 0.15 eV/Å. A learned potential proposes how the ions follow a strain or a field, and directions in which it slides are pinned. That can leave one cell's modulus a fifth too high. The moduli are Voigt's averages, an upper bound. Neighbours are counted within 1.32 times the cation's usual distance to its three nearest anions, and their means are over the cations. The mean bond length averages each kind of bond's median. The formation energy is from the elements' crystals and molecules, whose runs had their own cutoff and k-meshes, with no correction. The electrons' responses are plain r²SCAN's. The spectrum is of independent electrons on a finer mesh, with the empty bands raised by HSE06's shift. Tauc's line is fitted where α is 30,000 to 200,000 per cm, and no gap is given where it ends well below the cells' lowest transitions. The index is at 633 nm, from ε∞ in a finite field, with that spectrum's dispersion.", "check_against_measurements": {"summary": "Against measurements on dense films and bulk glasses of oxides and oxynitrides, this method's mean error, and its root-mean-square error in a change, were: density 1% low and 5% (45 cases); Young's modulus 18% low and 21% (29 cases); index 1% high and 3% (34 cases); dielectric constant κ 3% low and 37% (76 cases); Tauc gap 13% low and 23% (31 cases, and 1 with no value). Over amorphous materials of all sorts, they were 1% high and 2% for 50 bond lengths, and 1% high and 13% for 53 coordination numbers. No formation energy or thermal conductivity was compared.", "properties": {"density": {"bar": "met", "least_change_taken_as_resolved": "12%"}, "Young's modulus": {"bar": "missed, with an error in a change of 21% (23% among films), against a bar of 11% and 64% for predicting no change", "least_change_taken_as_resolved": "26%"}, "refractive index": {"bar": "missed, with an error in a change of 4.1% among films, against a bar of 3.5% and 19% for predicting no change", "least_change_taken_as_resolved": "7%"}, "dielectric constant κ": {"bar": "missed, with an error in a change of 37% (45% among films), against a bar of 15% and 90% for predicting no change", "least_change_taken_as_resolved": "57%"}, "Tauc gap": {"bar": "missed, with an error in a change of 23%, against a bar of 9% and 39% for predicting no change", "least_change_taken_as_resolved": "26%"}, "mean bond length": {"bar": "missed, with an error in a change of 2.7% among films, against a bar of 2% and 22% for predicting no change", "least_change_taken_as_resolved": "4%"}, "mean coordination number": {"bar": "missed, with an error in a change of 13% (15% among films), against a bar of 10% and 69% for predicting no change", "least_change_taken_as_resolved": "17%"}}}, "atoms_in_the_cell": {"O": 72, "Sc": 3, "Ta": 27}, "density_g_per_cm3": 7.46, "youngs_modulus_gpa": 85.667, "mean_coordination": 5.7, "mean_bond_length_angstrom": 1.988, "formation_energy_ev_per_atom": -3.084, "static_dielectric_constant": 17.386, "refractive_index": 2.105, "tauc_gap_ev": 4.71, "bulk_modulus_gpa": 55.286, "shear_modulus_gpa": 34.495, "electronic_dielectric_constant": 4.255, "hse06_gap_between_levels_at_gamma_ev": 4.713, "failures": [], "structure_from_the_learned_potential": {"cubic_cell_side_angstrom": 11.241, "positions_angstrom": {"O": [[2.93, 3.123, 9.084], [3.838, 6.506, 5.691], [5.83, 4.586, 1.958], [2.829, 5.593, 8.414], [4.537, 10.954, 4.054], [4.541, 0.6, 10.481], [7.69, 3.408, 10.122], [8.571, 5.081, 1.339], [0.411, 3.739, 1.806], [6.906, 0.815, 0.116], [10.008, 9.577, 10.315], [9.04, 10.914, 1.838], [6.226, 9.776, 9.816], [7.751, 7.474, 2.206], [7.393, 0.794, 8.791], [7.232, 6.264, 10.766], [8.588, 5.639, 8.281], [9.584, 8.404, 3.896], [1.114, 9.576, 3.446], [5.489, 2.478, 8.366], [1.038, 1.484, 9.792], [2.033, 0.855, 3.564], [10.96, 8.968, 6.624], [5.472, 10.27, 6.926], [2.791, 10.401, 9.105], [0.645, 8.67, 9.083], [10.489, 1.228, 5.416], [6.118, 5.253, 6.622], [5.124, 7.01, 0.958], [7.621, 3.268, 6.444], [3.222, 5.316, 0.198], [7.976, 6.713, 5.469], [1.233, 7.474, 1.473], [3.913, 8.857, 10.97], [0.462, 3.996, 8.704], [0.377, 1.063, 1.532], [3.21, 6.17, 2.7], [1.04, 10.204, 0.094], [5.822, 7.102, 3.793], [0.941, 3.005, 4.188], [5.09, 3.218, 10.972], [1.212, 4.871, 5.977], [3.264, 8.925, 4.753], [2.059, 7.422, 10.498], [10.21, 0.048, 7.946], [10.516, 8.893, 1.405], [1.713, 2.239, 6.757], [5.39, 1.733, 5.614], [3.271, 3.302, 3.03], [7.275, 0.661, 3.902], [6.225, 10.256, 1.663], [8.364, 9.102, 8.0], [1.649, 10.833, 5.828], [5.626, 1.768, 2.196], [6.866, 9.414, 4.644], [3.907, 4.048, 6.699], [9.63, 2.61, 8.209], [7.654, 0.063, 6.428], [1.015, 7.417, 4.669], [2.284, 8.255, 7.212], [10.909, 6.036, 3.195], [9.84, 0.994, 10.694], [3.438, 10.897, 1.412], [8.45, 2.238, 1.728], [10.333, 6.733, 10.643], [4.443, 7.752, 8.351], [10.173, 3.734, 10.999], [9.882, 4.9, 5.859], [9.749, 3.686, 3.634], [3.589, 8.574, 2.381], [2.864, 2.302, 0.81], [5.275, 5.193, 9.013]], "Sc": [[8.873, 5.289, 10.277], [9.047, 1.431, 6.791], [2.427, 0.472, 10.733]], "Ta": [[1.62, 2.411, 2.279], [4.002, 7.277, 3.966], [7.731, 7.918, 4.055], [5.599, 3.202, 6.708], [11.164, 4.702, 4.5], [7.4, 0.573, 2.027], [9.634, 3.635, 1.745], [6.533, 2.063, 10.012], [4.6, 3.148, 1.732], [10.219, 9.544, 8.312], [0.01, 7.985, 3.023], [2.999, 10.332, 3.142], [1.871, 4.003, 7.543], [6.755, 6.16, 1.271], [6.917, 10.335, 8.122], [0.182, 8.142, 11.005], [2.754, 8.617, 9.051], [1.058, 1.303, 5.303], [4.447, 6.111, 7.445], [3.907, 4.375, 9.968], [3.205, 7.199, 0.926], [6.067, 11.15, 5.195], [5.157, 10.311, 0.085], [1.42, 8.915, 5.741], [10.713, 2.45, 9.683], [10.547, 10.948, 0.616], [8.161, 5.17, 6.61]]}}, "structure_relaxed_by_dft": {"cubic_cell_side_angstrom": 11.117, "positions_angstrom": {"O": [[2.914, 2.984, 8.975], [4.029, 6.438, 5.585], [5.797, 4.509, 2.018], [2.841, 5.487, 8.337], [4.37, 10.855, 4.071], [4.568, 0.639, 10.317], [7.684, 3.304, 10.061], [8.445, 4.9, 1.285], [0.55, 4.164, 2.127], [6.767, 0.671, 0.223], [9.926, 9.598, 10.199], [8.984, 10.867, 1.922], [6.164, 9.532, 9.848], [7.872, 7.447, 2.133], [7.296, 0.656, 8.797], [7.198, 6.303, 10.689], [8.573, 5.501, 8.175], [9.43, 8.616, 3.931], [1.094, 9.363, 3.466], [5.538, 2.494, 8.308], [0.922, 1.46, 9.564], [1.85, 0.802, 3.351], [10.833, 8.759, 6.527], [5.301, 10.1, 6.976], [2.808, 10.364, 8.932], [0.698, 8.742, 9.012], [10.31, 1.039, 5.211], [6.154, 5.165, 6.614], [5.055, 6.834, 0.869], [7.576, 3.175, 6.185], [3.1, 5.196, 0.219], [7.96, 6.61, 5.365], [1.203, 7.455, 1.433], [3.829, 8.786, 10.835], [0.435, 3.989, 8.497], [11.006, 1.682, 1.549], [3.14, 6.073, 2.692], [1.035, 10.498, 0.319], [5.917, 6.828, 3.468], [0.897, 2.93, 4.21], [5.062, 3.166, 10.903], [1.362, 4.797, 5.802], [3.23, 8.718, 4.655], [2.034, 7.317, 10.312], [10.096, 0.059, 7.754], [10.355, 8.872, 1.334], [1.643, 2.129, 6.656], [5.265, 1.633, 5.617], [3.226, 3.288, 3.067], [7.197, 0.571, 4.041], [6.181, 10.061, 1.806], [8.284, 8.893, 7.984], [1.648, 10.576, 5.682], [5.529, 1.704, 2.278], [6.519, 9.144, 4.637], [3.914, 4.012, 6.627], [9.455, 2.604, 7.945], [7.518, 11.02, 6.441], [0.888, 7.092, 4.552], [2.269, 8.037, 7.126], [10.363, 6.144, 3.075], [9.576, 1.087, 10.489], [3.502, 10.801, 1.391], [8.221, 2.247, 1.805], [10.233, 6.705, 10.47], [4.487, 7.707, 8.258], [10.212, 3.751, 10.881], [9.942, 4.896, 5.726], [9.671, 3.701, 3.584], [3.641, 8.473, 2.31], [2.753, 2.32, 0.802], [5.252, 5.156, 8.996]], "Sc": [[8.75, 5.218, 10.211], [8.883, 1.36, 6.556], [2.464, 0.653, 10.475]], "Ta": [[1.539, 2.555, 2.294], [4.098, 7.143, 3.835], [7.682, 7.851, 3.997], [5.599, 3.148, 6.615], [0.057, 4.811, 4.292], [7.297, 0.566, 2.168], [9.617, 3.461, 1.727], [6.481, 1.971, 9.968], [4.563, 3.125, 1.763], [10.122, 9.445, 8.165], [10.957, 7.938, 2.94], [2.931, 10.188, 3.098], [1.891, 3.902, 7.379], [6.77, 6.102, 1.339], [6.797, 10.078, 8.155], [0.179, 8.088, 10.864], [2.801, 8.573, 8.942], [0.997, 1.181, 5.18], [4.478, 6.037, 7.399], [3.842, 4.299, 9.87], [3.175, 7.115, 0.863], [5.897, 10.914, 5.269], [5.131, 10.256, 0.217], [1.41, 8.64, 5.614], [10.53, 2.493, 9.452], [10.322, 10.964, 0.549], [8.207, 5.045, 6.484]]}}, "run_times": ["melt and quench on the learned potential PET-MAD-S 1.6, 4 runs (102 atoms): 4,509 to 6,427 s each on 4 vCPUs (Intel Xeon).", "r²SCAN+rVV10 relaxation in VASP, 6 runs (102 atoms): 672 to 2,174 s each on 16 vCPUs (AMD EPYC, Intel Xeon).", "r²SCAN response to a field in VASP, 4 runs (102 atoms): 1,351 to 3,453 s each on 16 vCPUs (AMD EPYC, Intel Xeon).", "r²SCAN response to a field in VASP (again, by damped steps, as the Born charges had missed their sum rule) (102 atoms): 5,191 s on 16 vCPUs (AMD EPYC).", "r²SCAN+rVV10 force constants in VASP, 4 runs (102 atoms): 556 to 804 s each on 16 vCPUs (AMD EPYC, Intel Xeon).", "r²SCAN+rVV10 elastic constants in VASP, 6 runs (102 atoms): 826 to 1,548 s each on 16 vCPUs (AMD EPYC, Intel Xeon).", "HSE06 levels in VASP, 4 runs (102 atoms): 285 to 415 s each on 16 vCPUs (AMD EPYC, Intel Xeon).", "r²SCAN optical spectrum in VASP, 4 runs (102 atoms): 686 to 1,069 s each on 16 vCPUs (AMD EPYC, Intel Xeon).", "melt and quench on the learned potential PET-MAD-S 1.6 (with VASP's single points, to correct its pressure), 2 runs (102 atoms): 4,855 to 9,723 s each on 4 vCPUs (AMD EPYC, Intel Xeon)."]}